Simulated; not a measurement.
{"formula": "Pr2Rh3Ge", "space_group": "R-3m", "property": "Bader charges", "method": {"name": "r²SCAN, with Bader's analysis of the density", "program": "our DFT code", "known_error": "In our tests on ten compounds of lanthanides with 4f in the core, our DFT code's charge on the lanthanide was 0.03 to 0.08 e higher than VASP's, and no other element's differed by more."}, "notes": ["A Bader charge is not an oxidation state: in a salt it's usually smaller, and in an alloy it also counts how the atoms share the space.", "Our own script averages the atoms' charges, and gives any maximum of the density on a bond between two like atoms of a non-metal or metalloid to those atoms.", "Electrons between the atoms, as in an electride, count as an atom's unless the density has a maximum there.", "The remaining notes are on the crystal's structure and ground state.", "Pr is calculated as trivalent, with its 4f electrons held in the core, so their moment and levels are left out. Its PAW file is pslibrary's, regenerated with an added f projector that was set by agreement with VASP."], "values": {"mean_charges_e": {"Pr": 1.39, "Rh": -0.85, "Ge": -0.22}, "mean_basin_volumes_Å3": {"Pr": 18.8, "Rh": 19.5, "Ge": 16.6}}, "structure": {"cell": {"a": 5.687, "c": 12.066}, "sites": [["Pr", "6c", 0, 0, 0.3712], ["Rh", "9d", 0.5, 0, 0.5], ["Ge", "3a", 0, 0, 0]], "relaxed_in": "r²SCAN", "starting_structure": "a calculated one from the Materials Project"}, "ground_state": {"method": "r²SCAN", "program": "our DFT code", "energy_above_hull_meV_per_atom": 9, "magnetic_order_without_4f_moments": "none"}, "run_times": {"this_property": ["Our DFT code, r²SCAN single point with Bader charges (6 atoms, 784 k-points): 26 s on 4 vCPUs (AMD EPYC)."]}}